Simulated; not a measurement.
{"material": "amorphous SiO₂/largely crystalline HfO₂ with an oxide layer of 75% Ti and 25% Mo", "family": "dipole layers between amorphous silica and largely crystalline hafnia", "design": {"dopant": "Ti", "codopant": "Mo", "share": 25}, "added_cations_1e14_per_cm2": {"Mo": 1.81, "Ti": 5.44}, "method": "Learned potentials made this structure. NEP89 quenched the two films, and PET-MAD relaxed them, and then, with every mass set to 25 u, melted the middle of the stack at 5000 K, held it at 3200 K for 4.5 ps, cooled it to 1400 K in 9 ps and then to 100 K, and relaxed it. r²SCAN at 500 eV (PAW, Γ point, dipole correction) then relaxed it for up to 12 steps, towards 0.12 eV/Å. Atoms tagged 0 stayed where the potentials put them, and those tagged 2 moved as one body. The undoped stacks' and crystalline oxides' values were calculated beforehand in the DFT code, with the same PAW files. A threshold shift is the vacuum step of a blank, which is the same stack with a layer of HfO₂, less this stack's.", "check_against_measurements": "This method missed its check: for six elements, differences between mean shifts were 0.32 V off, where 0.25 was allowed and predicting no change gives 0.44. That supports a large change's direction, and not its size. The other quantities are unchecked. No measured shift was compared for Mo. Measured with Ti alone, in other stacks: about +0.25 V for 1 nm of its oxide (Maeng et al., Applied Physics Letters 96, 082905, 2010).", "limits": "There is no silicon channel, gate metal or fixed charge, and the layer was put at the interface by hand. The potentials have no explicit long-range electrostatics. PET-MAD's energies favour large dipoles more than r²SCAN's do, so it probably exaggerates differences between layers. The slab's free faces can set its gap. The melt's height is fixed by an assumed volume for each oxide, which the added thickness mostly repeats.", "note": "This is one small glass. Its step scatters from glass to glass by 0.6 to 1.2 V, depending on the layer, so only the mean of many is a prediction. A state's shares are as the DFT code divides it among the atoms, and another division would give other shares.", "zero_of_the_shifts": "The blank only adds HfO₂ to HfO₂, which should shift nothing, yet its vacuum step lies 0.26 ± 0.05 V from that of the stack with no layer, for an unknown cause. So the zero of these shifts is unsure by about that much, and those from the blank were mostly more negative than the measured ones. This layer's mean shift is negative from the blank and positive from the stack with no layer, so the calculation doesn't show which way it moves a threshold.", "threshold_shift_of_all_cells_V": {"mean": -0.128, "standard_error": 0.061, "cells": 125, "mean_from_the_stack_with_no_layer": 0.131}, "r2SCAN": {"vacuum_step_hafnia_less_silica_eV": -0.747, "slab_gap_eV": 2.69, "highest_filled_state_shares": {"O": 0.95, "Si": 0.0, "Hf": 0.05, "Ti": 0.0, "Mo": 0.0}, "lowest_empty_state_shares": {"O": 0.34, "Si": 0.0, "Hf": 0.01, "Ti": 0.26, "Mo": 0.39}, "threshold_shift_V": -0.548, "largest_force_left_eV_per_angstrom": 0.086, "dopants": {"Mo": {"effective_coordination_number": 3.88, "oxygen_bond_angstrom": 1.76, "share_of_its_oxygens_on_Si": 0.12, "share_of_its_oxygens_on_Hf": 0.25}, "Ti": {"effective_coordination_number": 4.72, "oxygen_bond_angstrom": 1.9, "share_of_its_oxygens_on_Si": 0.07, "share_of_its_oxygens_on_Hf": 0.67}}, "Si_O_Si_bridges": 46, "oxygens_on_one_Si": 4, "O_O_bonds": 0}, "structure_from_the_learned_potentials": {"cell_angstrom": [10.5, 10.5, 29.0], "elements": "O O Si O O O O Si O O O Si O O O Si O Si Si O O O O O O O Si O Si Si O O O Si O O Si O Si O Si O O O O Si O O Si O Si O O O O Si O O Si O O Si Si O O Si Si O Si Si O O O O Hf O O O O O O O O O Hf Hf O Hf Hf O O Hf O Hf O O O Hf O Hf Hf O O O O O O Hf Hf O O O Hf Hf O O Hf O Hf O O Hf O O O Hf O O O O Hf Hf O Hf O O O Hf O O O O Hf Hf Ti O O O O Ti O O Ti O O Mo O O O Ti O O Ti O Ti O O Mo O O", "tags": "10001001100001100100101100100110101011111001100111110011100001001111001122121112221222121112211211212121222122111212121122221221111222112111212111111111111111111111111111", "positions_angstrom": [[6.414, 9.076, 9.678], [10.329, 9.98, 5.239], [3.38, 1.358, 5.942], [6.757, 5.049, 8.136], [0.682, 9.181, 9.696], [6.169, 8.656, 5.438], [4.841, 9.188, 7.621], [3.486, 8.753, 11.581], [5.516, 5.166, 12.57], [3.032, 5.545, 5.014], [8.821, 7.913, 5.315], [7.364, 7.682, 5.982], [7.902, 3.769, 6.167], [8.486, 7.439, 9.956], [2.957, 1.86, 10.114], [0.332, 0.782, 6.057], [10.494, 8.426, 7.347], [4.113, 2.054, 8.975], [10.331, 9.633, 8.436], [9.469, 2.91, 8.163], [9.359, 4.337, 10.484], [4.723, 3.605, 8.763], [5.499, 6.006, 10.137], [5.193, 0.858, 9.305], [10.488, 4.592, 6.459], [1.016, 7.548, 5.048], [10.266, 3.505, 9.429], [3.54, 8.05, 5.676], [9.413, 3.357, 6.602], [5.642, 6.544, 11.683], [7.152, 3.296, 13.284], [0.295, 0.471, 7.66], [0.404, 2.273, 10.226], [10.304, 8.426, 5.717], [1.778, 4.048, 14.509], [1.853, 0.997, 5.621], [0.649, 9.244, 11.306], [7.008, 7.405, 12.022], [1.194, 3.77, 13.074], [6.417, 3.423, 16.269], [1.645, 1.687, 11.065], [9.912, 2.078, 5.735], [6.963, 6.157, 5.678], [6.485, 3.684, 10.653], [0.891, 4.566, 8.924], [3.625, 4.202, 5.78], [1.872, 6.428, 7.179], [3.85, 10.052, 12.488], [7.764, 8.523, 8.987], [3.809, 9.169, 10.041], [5.875, 4.581, 9.415], [1.09, 0.268, 11.628], [3.558, 1.579, 7.549], [3.666, 2.724, 5.09], [6.395, 10.316, 13.761], [5.035, 9.735, 9.135], [2.669, 9.086, 16.387], [4.324, 0.111, 5.475], [2.386, 6.914, 5.695], [5.187, 4.408, 6.147], [7.48, 7.823, 7.581], [8.591, 7.508, 11.574], [4.714, 9.126, 6.02], [2.556, 3.998, 7.003], [9.674, 8.744, 11.871], [9.992, 4.862, 11.879], [5.969, 3.635, 12.201], [4.396, 7.498, 12.028], [6.7, 4.818, 6.524], [1.29, 4.928, 7.415], [9.248, 6.215, 12.268], [8.765, 9.79, 8.829], [6.44, 5.802, 23.922], [1.19, 8.556, 22.162], [9.732, 3.637, 18.591], [1.182, 5.828, 21.97], [2.362, 6.241, 16.598], [2.946, 9.91, 20.345], [8.055, 5.388, 15.08], [4.694, 8.558, 22.15], [4.692, 0.583, 21.965], [6.44, 0.552, 23.918], [6.377, 8.977, 16.413], [2.937, 5.803, 23.916], [9.942, 9.676, 22.459], [8.188, 1.839, 23.554], [2.78, 2.087, 20.009], [8.189, 7.088, 23.552], [1.224, 6.158, 19.868], [2.707, 2.913, 16.978], [1.92, 8.352, 11.799], [4.69, 1.841, 23.548], [4.688, 3.306, 22.159], [1.138, 0.708, 19.795], [6.41, 4.659, 20.311], [9.94, 8.241, 23.986], [9.923, 7.26, 19.889], [8.273, 0.852, 19.818], [6.438, 8.243, 23.974], [6.407, 3.393, 18.634], [4.69, 7.093, 23.543], [10.008, 3.719, 13.071], [6.438, 2.993, 23.983], [8.199, 2.224, 18.228], [1.186, 3.304, 22.159], [9.937, 5.799, 23.922], [8.196, 8.553, 22.161], [6.412, 8.671, 18.69], [9.935, 4.423, 22.452], [9.936, 2.991, 23.979], [6.414, 9.939, 20.345], [8.201, 7.985, 14.574], [8.139, 6.121, 19.858], [2.936, 4.424, 22.452], [10.001, 9.902, 20.291], [2.943, 8.242, 23.973], [4.677, 6.086, 19.854], [9.943, 0.55, 23.931], [2.663, 0.885, 16.336], [3.021, 4.723, 20.342], [2.937, 2.992, 23.979], [2.943, 9.675, 22.448], [8.195, 0.577, 21.974], [4.691, 5.828, 21.966], [9.893, 4.788, 20.297], [1.188, 1.839, 23.551], [2.944, 0.551, 23.916], [4.84, 10.02, 18.371], [2.935, 7.23, 20.037], [4.696, 2.24, 18.404], [4.687, 0.842, 19.871], [6.44, 4.424, 22.453], [8.186, 3.299, 22.159], [1.187, 7.09, 23.55], [8.11, 9.872, 18.47], [8.109, 7.467, 18.244], [8.187, 5.827, 21.97], [1.446, 4.477, 16.406], [1.231, 7.936, 18.339], [4.727, 7.5, 18.304], [1.185, 0.581, 21.97], [1.353, 4.528, 18.566], [6.446, 9.676, 22.448], [3.161, 8.785, 18.584], [9.64, 8.652, 18.557], [1.142, 4.967, 11.914], [0.921, 0.767, 15.456], [8.022, 4.741, 18.381], [0.45, 6.874, 14.863], [4.814, 0.777, 13.373], [10.394, 0.132, 17.952], [6.505, 1.935, 20.08], [10.0, 1.125, 16.502], [8.887, 2.592, 15.397], [10.084, 5.294, 16.799], [7.615, 3.683, 15.03], [8.541, 0.083, 15.645], [4.115, 0.992, 14.959], [6.431, 7.22, 20.155], [3.206, 3.45, 18.806], [4.966, 2.394, 12.459], [10.101, 2.056, 19.905], [9.444, 6.675, 15.709], [0.203, 2.724, 17.076], [1.435, 7.758, 16.366], [2.366, 0.307, 18.192], [1.937, 2.487, 12.439], [7.352, 9.439, 15.065], [4.668, 4.665, 18.407], [9.984, 8.199, 16.691]]}, "structure_after_r2SCAN": {"cell_angstrom": [10.5, 10.5, 29.0], "elements": "O O Si O O O O Si O O O Si O O O Si O Si Si O O O O O O O Si O Si Si O O O Si O O Si O Si O Si O O O O Si O O Si O Si O O O O Si O O Si O O Si Si O O Si Si O Si Si O O O O Hf O O O O O O O O O Hf Hf O Hf Hf O O Hf O Hf O O O Hf O Hf Hf O O O O O O Hf Hf O O O Hf Hf O O Hf O Hf O O Hf O O O Hf O O O O Hf Hf O Hf O O O Hf O O O O Hf Hf Ti O O O O Ti O O Ti O O Mo O O O Ti O O Ti O Ti O O Mo O O", "tags": "10001001100001100100101100100110101011111001100111110011100001001111001122121112221222121112211211212121222122111212121122221221111222112111212111111111111111111111111111", "positions_angstrom": [[6.432, 9.075, 9.672], [10.329, 9.98, 5.239], [3.38, 1.358, 5.942], [6.757, 5.049, 8.136], [0.706, 9.234, 9.7], [6.169, 8.656, 5.438], [4.841, 9.188, 7.621], [3.59, 8.837, 11.632], [5.622, 5.223, 12.575], [3.032, 5.545, 5.014], [8.821, 7.913, 5.315], [7.364, 7.682, 5.982], [7.902, 3.769, 6.167], [8.551, 7.484, 9.936], [3.013, 1.87, 10.121], [0.332, 0.782, 6.057], [10.494, 8.426, 7.347], [4.142, 2.054, 8.965], [10.331, 9.633, 8.436], [9.469, 2.91, 8.163], [9.41, 4.353, 10.507], [4.723, 3.605, 8.763], [5.515, 6.031, 10.138], [5.244, 0.872, 9.26], [10.488, 4.592, 6.459], [1.016, 7.548, 5.048], [10.276, 3.509, 9.429], [3.54, 8.05, 5.676], [9.413, 3.357, 6.602], [5.71, 6.591, 11.677], [7.421, 3.546, 13.295], [0.295, 0.471, 7.66], [0.458, 2.299, 10.217], [10.304, 8.426, 5.717], [2.037, 4.336, 14.402], [1.853, 0.997, 5.621], [0.726, 9.317, 11.314], [7.096, 7.436, 12.01], [1.379, 3.942, 13.025], [6.953, 3.928, 16.287], [1.706, 1.755, 11.078], [9.912, 2.078, 5.735], [6.963, 6.157, 5.678], [6.584, 3.75, 10.64], [0.89, 4.578, 8.918], [3.625, 4.202, 5.78], [1.872, 6.428, 7.179], [4.06, 10.108, 12.54], [7.781, 8.537, 8.975], [3.854, 9.236, 10.072], [5.88, 4.598, 9.423], [1.154, 0.343, 11.649], [3.558, 1.579, 7.549], [3.666, 2.724, 5.09], [6.81, 10.486, 13.712], [5.063, 9.75, 9.127], [3.2, 9.489, 16.407], [4.324, 0.111, 5.475], [2.386, 6.914, 5.695], [5.187, 4.408, 6.147], [7.48, 7.823, 7.581], [8.673, 7.577, 11.552], [4.714, 9.126, 6.02], [2.556, 3.998, 7.003], [9.738, 8.825, 11.855], [10.121, 4.951, 11.833], [6.19, 3.728, 12.232], [4.477, 7.551, 12.041], [6.7, 4.818, 6.524], [1.29, 4.928, 7.415], [9.386, 6.305, 12.216], [8.763, 9.813, 8.796], [7.015, 6.323, 23.94], [1.765, 9.077, 22.18], [10.304, 4.115, 18.576], [1.756, 6.35, 21.988], [2.932, 6.602, 16.418], [3.507, 10.414, 20.36], [8.667, 5.689, 14.97], [5.269, 9.079, 22.168], [5.267, 1.104, 21.983], [7.015, 1.073, 23.936], [6.907, 9.411, 16.461], [3.512, 6.325, 23.934], [10.517, 10.197, 22.477], [8.763, 2.36, 23.573], [3.326, 2.575, 19.977], [8.764, 7.609, 23.57], [1.798, 6.621, 19.862], [3.274, 3.342, 16.923], [2.013, 8.465, 11.828], [5.265, 2.362, 23.566], [5.263, 3.828, 22.177], [1.697, 1.194, 19.827], [6.979, 5.167, 20.32], [10.514, 8.762, 24.005], [10.497, 7.762, 19.88], [8.835, 1.338, 19.831], [7.012, 8.764, 23.992], [6.976, 3.888, 18.65], [5.264, 7.614, 23.561], [10.195, 3.876, 13.082], [7.012, 3.514, 24.001], [8.763, 2.703, 18.24], [1.76, 3.825, 22.177], [10.512, 6.32, 23.94], [8.771, 9.074, 22.18], [6.953, 9.166, 18.724], [10.51, 4.944, 22.47], [10.511, 3.512, 23.998], [6.976, 10.453, 20.359], [8.661, 8.294, 14.605], [8.707, 6.617, 19.877], [3.511, 4.945, 22.47], [10.564, 10.403, 20.305], [3.518, 8.764, 23.991], [5.243, 6.581, 19.877], [10.518, 1.072, 23.949], [3.159, 1.316, 16.357], [3.57, 5.212, 20.337], [3.512, 3.513, 23.997], [3.518, 10.197, 22.466], [8.77, 1.098, 21.992], [5.266, 6.349, 21.984], [10.49, 5.285, 20.285], [1.763, 2.361, 23.569], [3.519, 1.073, 23.934], [5.373, 10.506, 18.395], [3.494, 7.723, 20.092], [5.257, 2.738, 18.419], [5.246, 1.338, 19.884], [7.015, 4.946, 22.471], [8.761, 3.821, 22.177], [1.762, 7.611, 23.569], [8.649, 10.356, 18.486], [8.645, 7.956, 18.27], [8.762, 6.348, 21.988], [1.98, 4.851, 16.318], [1.848, 8.243, 18.303], [5.271, 7.979, 18.334], [1.76, 1.102, 21.988], [1.936, 4.994, 18.508], [7.021, 10.197, 22.466], [3.696, 9.241, 18.613], [10.174, 9.121, 18.535], [1.266, 5.069, 11.8], [1.439, 1.186, 15.458], [8.601, 5.232, 18.403], [0.95, 7.336, 14.788], [5.152, 0.812, 13.359], [10.91, 0.54, 17.93], [7.071, 2.438, 20.085], [10.504, 1.541, 16.493], [9.324, 2.918, 15.416], [10.653, 5.7, 16.751], [8.092, 4.032, 14.977], [9.081, 0.414, 15.56], [4.59, 1.174, 14.961], [6.992, 7.719, 20.182], [3.762, 3.95, 18.789], [5.259, 2.433, 12.483], [10.675, 2.541, 19.889], [9.991, 7.08, 15.665], [0.744, 3.136, 17.061], [2.003, 8.135, 16.351], [2.86, 0.73, 18.198], [2.039, 2.604, 12.415], [7.847, 9.78, 15.064], [5.229, 5.159, 18.421], [10.545, 8.579, 16.703]]}, "run_times": ["melt and quench of 2 cells with the learned potential PET-MAD, 64 runs (170 atoms): 2,052 to 5,872 s each on 4 vCPUs (AMD EPYC, Intel Xeon).", "r²SCAN relaxation, 127 runs (170 atoms): 117 to 719 s each on 16 vCPUs (AMD EPYC, Intel Xeon).", "HSE06 single point, 4 runs (170 atoms): 478 to 1,026 s each on 16 vCPUs (AMD EPYC, Intel Xeon)."]}